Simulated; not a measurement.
{"property": "core-level binding energies and their shifts (XPS)", "surface": "bare Mo(110)", "species": "H2 (hydrogen), adsorbed whole. 2 of its H are each bonded to 1 Mo of the surface.", "structure_from": "r²SCAN+rVV10 in our DFT code relaxed it, after a search with a learned potential. It's the lowest structure found in which the adsorbate stays whole, but the search also met a lower product of a reaction. In that functional it lies at -0.50 eV from the clean slab and the free adsorbate.", "series": ["Core levels after adsorption of light diatomic gases on bare Mo(110), changing the molecule", "Core levels after adsorption of H2 on the close-packed faces of bare metals, changing the metal", "Core levels after adsorption of H2 on the metals, nitrides and oxides that meet in selective deposition, changing the surface"], "slab": "The slab was cut from the bulk crystal, with 4 atomic layers. The lowest 2 are held at the bulk's places. Here its cell has 64 Mo and 2 H in all, on 1.12 nm², which makes 0.89 of the added species per nm².", "definition": "A binding energy is the energy that takes one electron out of that atom's core shell, with the other electrons relaxed and the nuclei held, as in the main line of an X-ray photoelectron spectrum (XPS). It counts from the Fermi level. For a shift from a gas, the clean face's work function is added. A shift is this line less the other, so that a positive one is a higher binding energy. Its initial-state part is the change in the depth of the shell's Kohn–Sham level without a hole, and its final-state part is the rest, which is negative where the hole is better screened. Satellites, multiplets and vibrations are left out.", "method": "Plane-wave PAW DFT in VASP 6.6.1, in r²SCAN, RPBE and PBEsol, all on that one structure, with a cutoff of 450 eV, real-space projectors, Gaussian smearing of 0.15 eV, a Γ-centred 3×3 mesh, and the Coulomb kernel cut off across the vacuum. The PAW files are Mo_sv and H. Each energy is the difference of two self-consistent total energies, with and without the hole (ΔSCF). The hole is spherical and has no spin, and the rest of the core is frozen. The runs have no spin. The electron goes to the Fermi level. Our own classical correction, for a charge and its mirror image with the calculated dipole, takes out the repulsion of the hole's periodic images. Charges are Bader's, from critic2, and count the hole's own. They're only a rough guide to a shift, since a hole makes its atom's basin swell, and the border between two atoms of one element moves easily. So a species' gain of Bader electrons overstates what the hole draws from the slab, most of all where its atom is bonded to the surface. A bond here is a distance within about 0.4 Å of the sum of two covalent radii.", "scale": "The calculation gives only differences, so each functional is made to match one measured line of each element, which no shift depends on: Mo 3d5/2 at 227.9 eV from the Fermi level in molybdenum (as given by the X-Ray Data Booklet).", "known_errors": "Our lab check was on faces of metals, clean and with atoms or small molecules. r²SCAN missed 19 measured shifts of the substrate's own top atoms by 0.07 eV on average, or 20% of their mean size (RPBE by 0.06 eV and PBEsol by 0.06 eV), and by 0.1 at most, and had the right sign in 15 of the 15 of 0.2 eV or more. It missed 34 binding energies by 0.20 eV on average, or 0.05% (RPBE by 0.26 eV and PBEsol by 0.27 eV), and by 0.7 at most. In a change of those from one species or surface to another it missed by 0.29 eV, or 23% of the changes' mean size. That met our own marks. On the molecules by which we chose the PAW files, r²SCAN's shifts differed on average from those of all-electron PySCF, whose whole core relaxes, by 0.17 eV for Mo (3%; 4 molecules; 0.04 eV in the final-state part alone). In tests on Al, Cu or Ru, a line moved by 0.02 eV on average and 0.07 at most with the holes twice as far apart, at the same coverage (6 holes, in PBEsol); by 0.01 eV on average and 0.02 at most with a finer k-mesh (6 holes, in PBEsol); by 0.04 eV on average and 0.14 at most with a cutoff of 600 eV and exact projectors (6 holes, in r²SCAN). At the top of a tall species the holes' distance moved one by 0.11 eV. No thicker slab of a metal was tested. No shift of a surface species from a free molecule was checked against measurements, and such a one also has the error of the face's vacuum level. The lines are for this coverage, and include the field of the species in the other cells. In three PBEsol tests outside metals, a quarter of the coverage moved a line by 0.14 to 0.37 eV, or 14 to 27% of the species' change to the vacuum level. A line also depends on its structure: bonds 0.02 Å shorter moved one molecule's Hf 4f by 0.22 eV.", "substrate": {"about": "Its own lines are of a hole in a supercell of 64 atoms of the bulk crystal, at the slab's calculated lattice. The scales' crystals have lattices of their own, so even a pure metal's line can differ a little from the one that sets its scale.", "binding_energy_eV": {"Mo 3d5/2": {"r²SCAN": 227.9, "RPBE": 227.9, "PBEsol": 227.9}}, "clean_face's_work_function_eV": {"r²SCAN": 4.63, "RPBE": 4.45, "PBEsol": 4.74}, "work_function_with_the_species_in_r²SCAN_eV": 4.49}, "lines": [{"line": "Mo 3d5/2", "atom": "Mo1", "which_is": "surface Mo bonded to 2 H and 10 Mo", "atoms_like_it_with_itself": 1, "bond_lengths_ang": {"H": [1.88, 1.88], "Mo": "2.72 to 3.15"}, "height_over_the_clean_face's_outermost_heavy_atom_ang": 0.1, "binding_energy_eV": {"r²SCAN": 227.55, "RPBE": 227.56, "PBEsol": 227.55}, "shifts": [{"from": "the substrate's own line", "eV": {"r²SCAN": -0.34, "RPBE": -0.34, "PBEsol": -0.34}, "initial-state_part_in_r²SCAN_eV": -0.27, "final-state_part_in_r²SCAN_eV": -0.07}], "in_r²SCAN": {"bader_charge_without_and_with_the_hole_e": [0.08, -0.37], "correction_for_the_hole's_images_already_included_eV": 0.0}}], "agreement_of_the_functionals": {"shifts_whose_sign_they_agree_on": 1, "shifts_whose_sign_they_disagree_on": 0, "their_mean_span": "0.00 eV, or 1% of the shifts' mean size"}, "clean_face's_top_atoms'_binding_energies_in_r²SCAN_eV": ["Mo bonded to 10 Mo, 0.0 Å deep: 227.71", "Mo bonded to 14 Mo, 2.1 Å deep: 228.03"], "structure": {"about": "In Å, with z along the outward normal. The atoms with lines are numbered, and the rest of the species and the slab's nearest atoms follow.", "cell_ang": [[10.891, 0.0, 0.0], [-3.63, 10.268, 0.0], [0.0, 0.0, 19.0]], "atoms": ["Mo1 0.00 0.00 0.00", "H -0.36 0.25 1.83", "H 0.36 -0.25 1.83", "Mo -0.91 -1.29 -2.21", "Mo 0.91 1.29 -2.21", "Mo -2.74 0.00 -0.06", "Mo 0.92 -2.58 -0.06", "Mo -0.92 2.58 -0.06", "Mo 2.74 -0.01 -0.06", "Mo -1.81 1.28 -2.19", "Mo 1.81 -1.28 -2.19", "Mo -1.82 -2.57 -0.08", "Mo 1.82 2.57 -0.08"]}, "run_times": ["the ground state of a slab in VASP, in PBEsol and then RPBE and then r²SCAN (66 atoms): 1,416 s on 16 vCPUs (Intel Xeon).", "a core hole of a slab in VASP, in PBEsol and then RPBE and then r²SCAN (66 atoms): 3,584 s on 16 vCPUs (AMD EPYC)."]}